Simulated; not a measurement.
{"formula": "SbTeSe3", "space_group": "P2_1/m", "property": "orbital make-up of the electronic states", "method": {"name": "r²SCAN+rVV10, with Löwdin's projections of the states", "program": "our DFT code", "known_error": "In our tests on 61 crystals, our DFT code and VASP agreed within 0.05 eV on a centre and 1 point on a share nine times in ten, but another choice of orbitals often changes a share by 10 to 60% of itself, and typically moves a centre by 0.1 eV, or by 0.3 for an early metal's d and 0.7 for a metal's p."}, "notes": ["Our DFT code projects the states on free atoms' orbitals, made orthogonal by Löwdin's method, and our own script averages over energy, so counts and shares are approximate.", "A shell's centre is the mean energy of the middle 80% of its filled states, over all its element's atoms, and its marks are the means around their 10% and 90% points. Its count includes its share of the bonds, so a formally empty shell has one too.", "Energies are from the Fermi level, and states are counted down to −17 eV. A shell may have gaps between its marks, so its centre is a mean and needn't be a level. Weight in a distant band can pull a mark far out, and the centre too.", "Densities of states are of both spins, and are converged to about 5%, except beside narrow peaks and in dips. Those at the Fermi level are averaged over about 0.1 eV, so beside a steep edge they take in its tail.", "The rest of the states lies in shells that aren't named, such as most elements' outer s, or in no orbital, as between the atoms.", "These states are calculated without spin–orbit coupling, which would split Sb 5p, Se 4p and Te 5p."], "structure": {"cell": {"a": 6.328, "b": 4.156, "c": 11.437, "beta": 97.55}, "sites": [["Sb", "2e", 0.257, 0.25, 0.0108], ["Te", "2e", 0.3717, 0.25, 0.3581], ["Se", "2e", 0.5635, 0.25, 0.834], ["Se", "2e", 0.7341, 0.25, 0.4579], ["Se", "2e", 0.9243, 0.25, 0.1348]], "relaxed_in": "r²SCAN+rVV10", "starting_structure": "a calculated one from the Alexandria database"}, "values": {"filled_shells": {"Sb 5s": {"electrons_per_atom": 1.8, "centre_eV": -9.03, "lower_mark_eV": -13.5, "upper_mark_eV": -1.9}, "Sb 5p": {"electrons_per_atom": 2.5, "centre_eV": null, "lower_mark_eV": null, "upper_mark_eV": -2.0}, "Te 5s": {"electrons_per_atom": 1.9, "centre_eV": -11.58, "lower_mark_eV": -14.9, "upper_mark_eV": -6.6}, "Te 5p": {"electrons_per_atom": 3.6, "centre_eV": -3.63, "lower_mark_eV": null, "upper_mark_eV": -0.6}, "Se 4p": {"electrons_per_atom": 4.4, "centre_eV": -3.03, "lower_mark_eV": -6.3, "upper_mark_eV": -1.2}}, "states_at_the_fermi_level_per_eV_per_atom": 0.39, "mean_states_per_eV_per_atom_in_ranges_from_the_fermi_level": {"−1.5 to 0 eV": 0.48, "−0.3 to 0 eV": 0.43, "0 to 0.3 eV": 0.41, "0 to 1.5 eV": 0.37}, "shares_at_the_fermi_level_percent": {"Se 4p": 49, "Te 5p": 34, "Sb 5s": 7, "Sb 5p": 6, "the rest": 5}, "states_at_the_fermi_level_per_eV_per_atom_of_its_element": {"Sb 5s": 0.14, "Sb 5p": 0.11, "Te 5s": 0.008, "Te 5p": 0.66, "Se 4p": 0.32}}, "ground_state": {"method": "r²SCAN+rVV10", "program": "our DFT code", "energy_above_hull_meV_per_atom": 109, "magnetic_order": "none"}, "notes_on_the_results": {"notes": ["Part of Sb 5p lies far down, among the s bands, which pull its lower mark down to −12.4 eV, and can pull its centre too, which comes out at −4.85 eV, so neither is given as a value.", "Part of Te 5p lies far down, among the s bands, which pull its lower mark down to −8.0 eV, so that isn't given as a value.", "Within 1.5 eV of the Fermi level the density of states, per eV and atom and averaged over about 0.1 eV, is highest (0.95) at −1.40 eV. Within 1.5 eV of the Fermi level it is lowest (0.078) at +0.65 eV."]}, "run_times": {"this_property": ["Our DFT code, r²SCAN+rVV10 single point with density of states (10 atoms, 162 k-points, 1,056-point k-mesh for the density of states): 38 s on 16 vCPUs (AMD EPYC)."]}}